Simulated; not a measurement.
{"material": "amorphous Ge₂₉As₂₂Sb₁₉Te₃₀", "nominal_atomic_percent": {"As": 22.0, "Ge": 29.0, "Sb": 19.0, "Te": 30.0}, "how_its_cells_were_made": "A learned potential (a NEP) cooled 6 melts of about 99 atoms (starting temperature 1200 K) at 0.7 K/ps, under 0.3 GPa, and another, PET-MAD, annealed them. VASP, in r²SCAN+rVV10 without spin, then relaxed each glass's atoms and volume at 0 K. The melts were cooled under a load, which was chosen to bring six trial glasses near their measured densities. So fast a quench leaves more disorder than a real glass has, and the composition may really crystallise or unmix.", "cell": "Number 3 of 6. One cell's values scatter about the glass's.", "atoms_in_the_cell": {"As": 22, "Ge": 29, "Sb": 20, "Te": 30}, "structure": {"method": "A learned potential's quench, last relaxed in r²SCAN+rVV10 by our DFT code.", "cubic_cell_side_angstrom": 14.415, "positions_angstrom": {"As": [[10.74, 12.56, 9.04], [7.71, 11.98, 11.69], [10.0, 0.69, 11.81], [14.1, 10.46, 0.81], [10.13, 3.0, 10.95], [2.28, 2.2, 6.15], [6.52, 2.44, 13.02], [6.92, 11.08, 2.68], [11.38, 9.03, 14.38], [3.94, 8.3, 4.13], [1.55, 10.44, 2.35], [1.28, 0.33, 1.81], [0.26, 13.51, 3.7], [8.08, 13.59, 0.71], [8.49, 3.84, 7.12], [6.08, 12.56, 4.52], [12.82, 3.18, 7.25], [6.18, 10.61, 5.95], [12.97, 0.61, 4.61], [10.04, 11.93, 5.1], [1.57, 2.91, 8.53], [9.62, 10.15, 1.38]], "Ge": [[3.61, 12.35, 4.47], [6.27, 12.82, 13.64], [5.63, 3.71, 1.52], [2.93, 1.66, 3.29], [10.67, 3.26, 5.97], [2.89, 6.1, 9.81], [8.32, 6.49, 7.81], [13.04, 12.16, 2.32], [2.59, 10.14, 5.36], [6.76, 10.66, 9.79], [12.96, 6.08, 11.45], [6.31, 8.81, 3.5], [8.12, 14.1, 10.59], [2.68, 14.07, 6.06], [13.17, 13.91, 6.79], [0.99, 5.39, 8.29], [9.97, 12.19, 14.41], [5.17, 0.61, 13.94], [8.11, 3.24, 9.53], [5.21, 11.51, 8.01], [13.01, 5.65, 7.57], [4.31, 7.96, 8.92], [8.59, 10.19, 6.11], [11.52, 5.44, 13.37], [14.35, 10.22, 4.94], [1.64, 8.04, 13.18], [8.53, 1.14, 13.72], [11.72, 11.92, 6.86], [10.32, 11.62, 11.92]], "Sb": [[2.93, 10.11, 8.14], [11.86, 0.61, 8.87], [5.28, 10.73, 0.59], [3.26, 8.52, 1.58], [0.52, 12.33, 13.55], [11.93, 7.21, 5.59], [4.02, 3.78, 9.1], [14.32, 2.9, 4.99], [0.99, 12.68, 7.57], [4.39, 4.52, 6.34], [3.62, 13.22, 11.2], [1.65, 0.12, 9.58], [7.18, 2.29, 5.32], [13.63, 0.24, 11.12], [1.56, 4.12, 14.24], [8.97, 4.7, 12.8], [3.02, 12.61, 1.86], [7.45, 9.12, 13.94], [11.53, 10.35, 3.54], [12.28, 2.9, 13.58]], "Te": [[11.12, 4.9, 4.03], [4.88, 14.12, 7.64], [13.07, 9.75, 7.41], [3.43, 6.13, 12.38], [7.08, 4.54, 3.61], [7.22, 5.6, 10.2], [2.68, 10.82, 12.51], [14.33, 8.22, 11.11], [8.54, 13.63, 8.08], [5.63, 8.72, 11.12], [3.05, 4.27, 2.42], [5.79, 7.06, 6.89], [5.39, 1.0, 2.16], [10.76, 6.75, 1.08], [11.86, 13.86, 0.75], [9.61, 3.02, 0.74], [8.84, 9.42, 8.63], [6.37, 7.24, 1.3], [6.17, 1.44, 10.54], [14.25, 3.75, 11.41], [13.85, 3.05, 1.49], [9.73, 1.19, 4.67], [14.14, 7.72, 3.96], [2.01, 6.07, 5.98], [10.23, 8.93, 12.01], [8.59, 7.98, 4.69], [2.79, 0.86, 13.0], [0.22, 6.46, 0.45], [11.26, 6.16, 9.44], [13.31, 11.77, 11.27]]}}, "density": {"method": "The volume that VASP's r²SCAN+rVV10 gave after the learned potential's quench.", "known_error": "It was about 4% under the measured density in 32 chalcogenide glasses and films.", "g_per_cm3": 5.55}, "thermal_conductivity": {"method": "Calculated by the harmonic theory of Allen and Feldman, in r²SCAN+rVV10 without spin, by our plane-wave PAW DFT code. That relaxed the cell's atoms again at its volume, to 0.003 eV/Å, and found its force constants by perturbation theory, at 300 eV and Γ. They were interpolated to 4×4×4 wavevectors. The long-ranged forces of the Born charges are left out in this cell, where the filled and empty levels at that k-point, which may be a defect's, lie within 0.5 eV, and the levels there are smeared by 0.05 eV. A mode's diffusivity sums its couplings to the others by the heat flux, and we gave that sum's delta function a Gaussian's standard deviation of 0.36 meV, which is four spacings of the lower half of the modes. The modes have Bose–Einstein statistics, and the structure is frozen at every temperature. Anharmonicity, the long free paths of sound waves, any electrons' heat and a film's interfaces are left out.", "known_error": "It usually reads low, and it failed its check on changes. For about 35 chalcogenide glasses and films at room temperature, it gave a median of about 0.75 of the measured value, and 0.6 to 1.15 for eight in ten. Most bulk selenides read about 0.7, as did Ge₂Sb₂Te₅, the best-measured film, while one laboratory's films and two Te-rich glasses mostly read high. It followed the changes among bulk Ge–Ga–Se glasses, but among like tellurides it did worse than assuming none. Other temperatures are unchecked, and many such glasses soften or crystallise below 600 K.", "at_300_k_w_per_m_k": 0.158, "along_x_y_and_z_at_300_k_w_per_m_k": [0.175, 0.146, 0.152], "by_temperature_w_per_m_k": {"100 K": 0.145, "150 K": 0.153, "200 K": 0.155, "250 K": 0.157, "300 K": 0.158, "400 K": 0.159, "500 K": 0.159, "600 K": 0.159}}, "run_times": ["r²SCAN+rVV10 relaxation, perturbation theory and Allen–Feldman sums in our DFT code (101 atoms): 997 s on 16 vCPUs (AMD EPYC)."]}